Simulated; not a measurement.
{"material": "amorphous MgSrO₂ on monolayer WSe₂", "family": "amorphous insulators on monolayer channels", "design": {"channel": "WSe2", "host": "Sr", "guest": "Mg", "share": 0.5, "nitrogen": 0}, "what": "one periodic stack of amorphous MgSrO₂ and monolayer WSe₂, with two interfaces", "formula": "Mg34Sr34W12H8O72Se24", "method": "A stack is periodic, with one perfect trigonal prismatic sheet of 12 formula units between the two faces of a film of the insulator. The film was melted and quenched alone by the learned potential PET-MAD, with every mass set to 25 u, and four hydrogens on each face, which extra anions balance (two H₂O in an oxide). Restraints kept it within 21 Å, the anions apart, and each hydrogen on an anion near its face. That potential, with D3's dispersion, laid the sheet on the film and set the stack's height. Then r²SCAN+rVV10 relaxed its atoms for up to about eight steps at Γ, and r²SCAN at one other k-point lined up the sheet and the film's middle by the potentials at their atoms. The insulator's edges are medians over 6 cells of the glass alone, which PET-MAD quenched and r²SCAN relaxed. They are from PBE0 with 1/ε∞ of exact exchange, in one snapshot of PET-MAD's zero-point and 300 K vibrations. The sheet is cut from the 2H crystal, as r²SCAN+rVV10 relaxes that. Its edges are the free sheet's in HSE06, each moved as spin–orbit coupling moves r²SCAN's. The code is our DFT code, but for the crystal, the spin–orbit shifts and the glass's ε∞, which are VASP's.", "check_against_measurements": {"summary": "This method failed its check, against 20 barriers for holes by photoemission on MoS₂ and WS₂ of one or more layers. A change of insulator was 1.31 eV off (root mean square), where 0.5 was allowed and predicting no change gives 1.28. The values were 1.0 eV off, and the worst, one each of TiO₂ and ZnO, 2.5 eV. Three changes of channel on silica were 0.95 eV off, against 0.57. Six conduction edges by internal photoemission were from 0.4 eV too low to 1.4 eV too high. These figures are from before hydrogen was tethered to the anions in the melt. The channel's gap, which the barrier for electrons subtracts, is unchecked, as are the density, the permittivity and the bonds.", "properties": {}}, "caveats": ["The barriers rest on the dipoles of the film's faces, which the potential and the assumed amount of hydrogen set, and the standard errors leave that out. The potential feels no long-range field, and nothing keeps a film unpolarised. So a stack's barriers are for the film's middle, between faces whose own can differ by 2 eV. An insulator that is grown on a sheet may meet it quite differently, and its screening of the sheet's gap isn't included.", "A stack has a gap if r²SCAN gives it over 0.3 eV at its one k-point. The others are averaged in, and the mean is unsound if they are the majority.", "By our own rule, a cell is partly crystallised if its cations' strongest Bragg peak is over half a perfect crystal's. Glassy ones have 0.15 to 0.4 of it, and some lie between.", "The hybrid's gaps of these glasses can miss those of real films by about 2 eV either way. Silica's is 9.9 eV against a measured 8.9 (Afanas'ev and Stesmans, 2000).", "The quick quench leaves defects in some films, such as molecules of water, or silicon with under four anions."], "this_stack": {"electron_barrier_ev": 2.731, "hole_barrier_ev": 0.426, "r2scan_gap_at_one_k_point_ev": 0.692}, "mean_of_all_stacks": {"electron_barrier_ev": 2.59, "hole_barrier_ev": 0.567, "percent_with_a_gap": 87.5}, "partly_crystallised": false, "strongest_bragg_peak_of_the_cations": 0.179, "closest_pair_across_without_hydrogen": {"atoms": "Se–O", "angstrom": 2.66}, "hydrogens_on_no_anion": 0, "oxygens_with_two_or_more_hydrogens": 0, "quench_ps": 15.6, "structure_from_learned_potential": {"lattice_angstrom": [[11.424, 0.0, 0.0], [-5.712, 9.894, 0.0], [0.0, 0.0, 27.13]], "sites_fractional": [["W", 0.1781, 0.6445, 0.0648], ["Se", 0.845, 0.3087, 0.0051], ["Se", 0.8457, 0.3103, 0.1274], ["W", 0.3453, 0.977, 0.065], ["Se", 0.01, 0.6426, 0.004], ["Se", 0.0118, 0.6429, 0.1266], ["W", 0.1788, 0.1422, 0.0657], ["Se", 0.8454, 0.8106, 0.0048], ["Se", 0.8458, 0.8089, 0.1275], ["W", 0.3467, 0.4785, 0.0656], ["Se", 0.0124, 0.1425, 0.0047], ["Se", 0.0122, 0.1414, 0.1263], ["W", 0.5088, 0.8066, 0.0664], ["Se", 0.1782, 0.476, 0.0043], ["Se", 0.1795, 0.4788, 0.1254], ["W", 0.5131, 0.3103, 0.0656], ["Se", 0.1779, 0.9764, 0.0037], ["Se", 0.1794, 0.9759, 0.1269], ["W", 0.678, 0.6433, 0.0659], ["Se", 0.3455, 0.3101, 0.0047], ["Se", 0.3454, 0.3104, 0.1261], ["W", 0.8468, 0.9758, 0.0664], ["Se", 0.5124, 0.6435, 0.0042], ["Se", 0.5116, 0.6422, 0.1277], ["W", 0.6776, 0.1438, 0.0667], ["Se", 0.3457, 0.81, 0.0037], ["Se", 0.3427, 0.8104, 0.1265], ["W", 0.8445, 0.4762, 0.0657], ["Se", 0.5129, 0.1437, 0.0041], ["Se", 0.5099, 0.1428, 0.1273], ["W", 0.0123, 0.8101, 0.0658], ["Se", 0.6789, 0.4775, 0.0042], ["Se", 0.6788, 0.4769, 0.1268], ["W", 0.012, 0.3092, 0.0658], ["Se", 0.6779, 0.9735, 0.0076], ["Se", 0.6774, 0.9753, 0.1275], ["O", 0.5347, 0.7478, 0.7633], ["Sr", 0.125, 0.5528, 0.2373], ["Mg", 0.5559, 0.9326, 0.8076], ["O", 0.4763, 0.3656, 0.8695], ["Mg", 0.6377, 0.6197, 0.6096], ["Mg", 0.9849, 0.2824, 0.65], ["Mg", 0.8706, 0.0891, 0.7202], ["O", 0.8042, 0.6418, 0.5776], ["Mg", 0.3416, 0.6889, 0.7605], ["O", 0.6355, 0.5972, 0.352], ["Sr", 0.6536, 0.4206, 0.4014], ["O", 0.8025, 0.1167, 0.6557], ["O", 0.9556, 0.4271, 0.627], ["O", 0.3467, 0.0201, 0.5162], ["Sr", 0.1611, 0.9471, 0.579], ["Mg", 0.8161, 0.9799, 0.616], ["O", 0.6793, 0.761, 0.266], ["Mg", 0.0752, 0.27, 0.2929], ["O", 0.9453, 0.1043, 0.3206], ["O", 0.0393, 0.4113, 0.314], ["O", 0.7115, 0.6302, 0.7788], ["O", 0.3577, 0.8946, 0.3839], ["Sr", 0.4103, 0.2657, 0.5457], ["O", 0.9145, 0.9085, 0.8133], ["Sr", 0.2122, 0.7587, 0.5035], ["O", 0.0173, 0.2864, 0.7196], ["Sr", 0.7195, 0.0969, 0.9054], ["O", 0.4656, 0.4191, 0.4579], ["O", 0.1774, 0.5342, 0.7832], ["Sr", 0.5325, 0.2556, 0.8023], ["O", 0.0605, 0.6166, 0.3957], ["O", 0.1386, 0.2841, 0.6206], ["O", 0.3097, 0.6869, 0.6885], ["O", 0.59, 0.9988, 0.5138], ["Mg", 0.2605, 0.704, 0.3959], ["Sr", 0.2455, 0.1707, 0.2401], ["O", 0.0465, 0.3409, 0.5265], ["Sr", 0.9899, 0.418, 0.45], ["Sr", 0.7861, 0.2224, 0.5422], ["O", 0.5892, 0.212, 0.5926], ["Sr", 0.851, 0.8569, 0.5298], ["Sr", 0.5709, 0.8897, 0.6817], ["Mg", 0.7744, 0.2134, 0.8028], ["Mg", 0.0773, 0.4855, 0.5696], ["Mg", 0.054, 0.188, 0.5543], ["O", 0.9837, 0.6712, 0.7719], ["O", 0.7767, 0.7009, 0.8828], ["Sr", 0.4725, 0.864, 0.3116], ["O", 0.3589, 0.3959, 0.7793], ["O", 0.3264, 0.6701, 0.46], ["Sr", 0.751, 0.9924, 0.4517], ["O", 0.6535, 0.871, 0.8527], ["Mg", 0.8264, 0.8973, 0.8783], ["Sr", 0.2761, 0.4449, 0.4939], ["O", 0.5347, 0.5426, 0.6714], ["O", 0.7251, 0.0469, 0.7666], ["O", 0.2749, 0.0895, 0.814], ["O", 0.7682, 0.5711, 0.4665], ["Sr", 0.7802, 0.6081, 0.2779], ["Sr", 0.5359, 0.5993, 0.8368], ["Sr", 0.3349, 0.5158, 0.6311], ["O", 0.0905, 0.7456, 0.6394], ["O", 0.3612, 0.8545, 0.7924], ["O", 0.9984, 0.555, 0.5267], ["Mg", 0.9129, 0.5829, 0.6183], ["Sr", 0.5005, 0.0622, 0.4426], ["O", 0.652, 0.8914, 0.3703], ["Mg", 0.6081, 0.5618, 0.4988], ["O", 0.9851, 0.9724, 0.6175], ["Sr", 0.5514, 0.2322, 0.2921], ["Mg", 0.2626, 0.7528, 0.6309], ["O", 0.6435, 0.7458, 0.4848], ["Sr", 0.7307, 0.2932, 0.6786], ["O", 0.1091, 0.3066, 0.224], ["Mg", 0.9995, 0.0102, 0.3682], ["Sr", 0.4596, 0.5587, 0.2816], ["Sr", 0.2792, 0.9594, 0.7355], ["Sr", 0.3057, 0.9382, 0.863], ["Sr", 0.8539, 0.9727, 0.2432], ["O", 0.2615, 0.343, 0.3127], ["Mg", 0.1301, 0.1237, 0.6528], ["O", 0.2869, 0.018, 0.2886], ["Mg", 0.1613, 0.3601, 0.7707], ["Mg", 0.0893, 0.05, 0.7896], ["O", 0.7692, 0.3625, 0.7709], ["Mg", 0.1141, 0.0141, 0.4667], ["Sr", 0.0146, 0.5234, 0.8368], ["Mg", 0.8938, 0.6333, 0.5179], ["Sr", 0.5028, 0.7677, 0.5409], ["O", 0.6555, 0.09, 0.273], ["Mg", 0.3059, 0.0188, 0.3592], ["O", 0.4041, 0.9377, 0.6222], ["O", 0.6505, 0.8031, 0.61], ["O", 0.3663, 0.6931, 0.2393], ["O", 0.3062, 0.1575, 0.629], ["O", 0.0237, 0.6679, 0.277], ["O", 0.8937, 0.2858, 0.8593], ["O", 0.2638, 0.6378, 0.5767], ["O", 0.3435, 0.6379, 0.3461], ["O", 0.7647, 0.2201, 0.4348], ["O", 0.4733, 0.1966, 0.3739], ["O", 0.8199, 0.5406, 0.6813], ["O", 0.0575, 0.7484, 0.8727], ["Sr", 0.5098, 0.6621, 0.4109], ["O", 0.9323, 0.956, 0.437], ["O", 0.1775, 0.1515, 0.518], ["O", 0.2129, 0.3481, 0.8936], ["O", 0.7749, 0.4125, 0.3261], ["O", 0.7748, 0.874, 0.7105], ["Mg", 0.6236, 0.6679, 0.7239], ["O", 0.0379, 0.8262, 0.4995], ["Sr", 0.3986, 0.3193, 0.704], ["O", 0.5238, 0.394, 0.2419], ["O", 0.118, 0.0432, 0.7183], ["Mg", 0.4476, 0.1195, 0.6423], ["Sr", 0.3087, 0.2778, 0.3941], ["Mg", 0.9016, 0.735, 0.8219], ["Mg", 0.0204, 0.2217, 0.8752], ["Sr", 0.8077, 0.2001, 0.3465], ["Mg", 0.9745, 0.5353, 0.332], ["O", 0.5773, 0.0993, 0.8414], ["O", 0.8598, 0.063, 0.5495], ["Mg", 0.7326, 0.7966, 0.3359], ["Mg", 0.0846, 0.8666, 0.2795], ["Mg", 0.7989, 0.538, 0.7509], ["Mg", 0.4865, 0.0331, 0.5597], ["Mg", 0.286, 0.2773, 0.8393], ["Mg", 0.2018, 0.4562, 0.3538], ["O", 0.4863, 0.5176, 0.5603], ["O", 0.9042, 0.0622, 0.9132], ["Mg", 0.7412, 0.8777, 0.7835], ["Sr", 0.9406, 0.8131, 0.6893], ["O", 0.1723, 0.036, 0.3969], ["O", 0.4899, 0.1675, 0.7114], ["O", 0.1663, 0.3748, 0.4166], ["Sr", 0.9408, 0.7458, 0.412], ["O", 0.926, 0.8357, 0.3302], ["O", 0.0481, 0.9673, 0.2294], ["O", 0.0984, 0.2085, 0.8144], ["Sr", 0.0566, 0.5558, 0.7111], ["H", 0.6621, 0.0979, 0.2377], ["H", 0.4127, 0.7298, 0.2088], ["H", 0.0559, 0.2705, 0.1948], ["H", 0.5451, 0.4063, 0.2073], ["H", 0.2526, 0.3777, 0.9255], ["H", 0.0273, 0.7504, 0.9056], ["H", 0.7759, 0.6565, 0.9128], ["H", 0.4856, 0.353, 0.9039]]}, "structure_after_r2scan": {"lattice_angstrom": [[11.424, 0.0, 0.0], [-5.712, 9.894, 0.0], [0.0, 0.0, 27.13]], "sites_fractional": [["W", 0.2048, 0.6262, 0.0656], ["Se", 0.8721, 0.2905, 0.0045], ["Se", 0.8721, 0.2902, 0.1274], ["W", 0.3704, 0.9577, 0.0658], ["Se", 0.0369, 0.6246, 0.0046], ["Se", 0.0375, 0.6239, 0.1277], ["W", 0.2022, 0.1223, 0.0664], ["Se", 0.8726, 0.792, 0.0048], ["Se", 0.8723, 0.7911, 0.129], ["W", 0.3719, 0.4588, 0.0659], ["Se", 0.036, 0.1213, 0.0026], ["Se", 0.0378, 0.1224, 0.128], ["W", 0.5358, 0.789, 0.0671], ["Se", 0.2046, 0.4588, 0.0046], ["Se", 0.2051, 0.4593, 0.1265], ["W", 0.5388, 0.2915, 0.0662], ["Se", 0.2033, 0.9572, 0.0042], ["Se", 0.204, 0.9574, 0.1288], ["W", 0.705, 0.6253, 0.0663], ["Se", 0.3704, 0.29, 0.0049], ["Se", 0.3703, 0.2906, 0.1268], ["W", 0.874, 0.9582, 0.0665], ["Se", 0.5382, 0.625, 0.0045], ["Se", 0.5377, 0.6234, 0.1285], ["W", 0.7046, 0.1239, 0.0663], ["Se", 0.3722, 0.7918, 0.0041], ["Se", 0.3695, 0.7923, 0.1276], ["W", 0.8709, 0.4572, 0.0661], ["Se", 0.5375, 0.1247, 0.0048], ["Se", 0.5373, 0.124, 0.1278], ["W", 0.0383, 0.7919, 0.0668], ["Se", 0.7048, 0.4584, 0.0044], ["Se", 0.7055, 0.4584, 0.1278], ["W", 0.0383, 0.288, 0.0654], ["Se", 0.7047, 0.9539, 0.0063], ["Se", 0.7046, 0.9573, 0.128], ["O", 0.5266, 0.7565, 0.765], ["Sr", 0.1499, 0.5717, 0.243], ["Mg", 0.5443, 0.9387, 0.8064], ["O", 0.4666, 0.3722, 0.8692], ["Mg", 0.6301, 0.6235, 0.6092], ["Mg", 0.9818, 0.2931, 0.65], ["Mg", 0.8604, 0.0979, 0.7194], ["O", 0.7993, 0.6457, 0.5783], ["Mg", 0.3317, 0.694, 0.7604], ["O", 0.6347, 0.6041, 0.3499], ["Sr", 0.6486, 0.4265, 0.4005], ["O", 0.7988, 0.1248, 0.6533], ["O", 0.9506, 0.436, 0.6257], ["O", 0.3417, 0.0253, 0.5181], ["Sr", 0.153, 0.947, 0.5789], ["Mg", 0.8102, 0.9845, 0.6149], ["O", 0.6788, 0.7632, 0.2624], ["Mg", 0.0705, 0.2744, 0.2913], ["O", 0.9444, 0.1062, 0.3179], ["O", 0.0363, 0.4151, 0.3125], ["O", 0.7014, 0.6362, 0.7793], ["O", 0.3591, 0.9012, 0.3844], ["Sr", 0.402, 0.2682, 0.5471], ["O", 0.9042, 0.9165, 0.8162], ["Sr", 0.2089, 0.7673, 0.4994], ["O", 0.0011, 0.2992, 0.7209], ["Sr", 0.6997, 0.0919, 0.9068], ["O", 0.4611, 0.4308, 0.4538], ["O", 0.1671, 0.5429, 0.7866], ["Sr", 0.5223, 0.2593, 0.8027], ["O", 0.0563, 0.6214, 0.3939], ["O", 0.1342, 0.2889, 0.6223], ["O", 0.3002, 0.6855, 0.6883], ["O", 0.5851, 0.0054, 0.5148], ["Mg", 0.2562, 0.7088, 0.3942], ["Sr", 0.2459, 0.1781, 0.2421], ["O", 0.0416, 0.3479, 0.5277], ["Sr", 0.9814, 0.4201, 0.4498], ["Sr", 0.7818, 0.2245, 0.5471], ["O", 0.5839, 0.218, 0.5935], ["Sr", 0.8424, 0.8582, 0.5292], ["Sr", 0.5619, 0.8947, 0.6808], ["Mg", 0.765, 0.2171, 0.8054], ["Mg", 0.0713, 0.4979, 0.5678], ["Mg", 0.0499, 0.1944, 0.5539], ["O", 0.9742, 0.681, 0.7726], ["O", 0.7617, 0.7053, 0.8843], ["Sr", 0.4733, 0.8719, 0.3119], ["O", 0.3458, 0.4028, 0.7807], ["O", 0.3202, 0.6699, 0.4576], ["Sr", 0.747, 0.9997, 0.4518], ["O", 0.6463, 0.8845, 0.8544], ["Mg", 0.8147, 0.901, 0.8805], ["Sr", 0.2672, 0.445, 0.492], ["O", 0.5261, 0.55, 0.6715], ["O", 0.7147, 0.056, 0.7661], ["O", 0.2631, 0.096, 0.8134], ["O", 0.7624, 0.5788, 0.4658], ["Sr", 0.7814, 0.6132, 0.2768], ["Sr", 0.5239, 0.6026, 0.8352], ["Sr", 0.3281, 0.5236, 0.6289], ["O", 0.0839, 0.7525, 0.6417], ["O", 0.3524, 0.8647, 0.788], ["O", 0.9987, 0.5647, 0.5211], ["Mg", 0.9045, 0.5883, 0.6205], ["Sr", 0.4978, 0.0744, 0.4442], ["O", 0.6515, 0.8971, 0.3674], ["Mg", 0.6004, 0.5666, 0.4973], ["O", 0.9778, 0.9745, 0.617], ["Sr", 0.5522, 0.2382, 0.2923], ["Mg", 0.2558, 0.7591, 0.6316], ["O", 0.6367, 0.7515, 0.4835], ["Sr", 0.7265, 0.2983, 0.6812], ["O", 0.0998, 0.2979, 0.2215], ["Mg", 0.9957, 0.0124, 0.3667], ["Sr", 0.4607, 0.5594, 0.2838], ["Sr", 0.2687, 0.9678, 0.7314], ["Sr", 0.2857, 0.9353, 0.8581], ["Sr", 0.86, 0.9743, 0.2429], ["O", 0.2566, 0.3451, 0.3112], ["Mg", 0.1218, 0.1259, 0.6522], ["O", 0.2827, 0.0199, 0.2879], ["Mg", 0.1476, 0.3673, 0.7722], ["Mg", 0.0771, 0.0564, 0.7897], ["O", 0.7655, 0.3731, 0.7763], ["Mg", 0.1044, 0.0199, 0.4661], ["Sr", 0.9914, 0.5224, 0.8363], ["Mg", 0.8879, 0.6374, 0.5178], ["Sr", 0.4951, 0.7722, 0.5393], ["O", 0.6525, 0.0944, 0.2712], ["Mg", 0.3022, 0.0216, 0.3589], ["O", 0.4006, 0.9456, 0.6262], ["O", 0.6428, 0.8075, 0.6093], ["O", 0.3884, 0.7039, 0.2354], ["O", 0.2974, 0.158, 0.6292], ["O", 0.0262, 0.6706, 0.2746], ["O", 0.879, 0.2828, 0.8641], ["O", 0.2579, 0.6505, 0.5756], ["O", 0.3343, 0.64, 0.3427], ["O", 0.7564, 0.2228, 0.4317], ["O", 0.4675, 0.2027, 0.3728], ["O", 0.8122, 0.5426, 0.6831], ["O", 0.0398, 0.7485, 0.8742], ["Sr", 0.507, 0.6695, 0.41], ["O", 0.9237, 0.958, 0.4347], ["O", 0.1751, 0.1647, 0.5152], ["O", 0.1989, 0.3212, 0.9003], ["O", 0.7717, 0.4186, 0.3248], ["O", 0.7676, 0.8828, 0.7117], ["Mg", 0.6155, 0.677, 0.724], ["O", 0.0316, 0.8333, 0.499], ["Sr", 0.3856, 0.3282, 0.7043], ["O", 0.5141, 0.391, 0.2405], ["O", 0.1064, 0.0506, 0.7186], ["Mg", 0.4443, 0.1298, 0.6435], ["Sr", 0.3006, 0.278, 0.3946], ["Mg", 0.8885, 0.741, 0.8224], ["Mg", 0.0078, 0.22, 0.8783], ["Sr", 0.8035, 0.1998, 0.3456], ["Mg", 0.9706, 0.5381, 0.3308], ["O", 0.5637, 0.1015, 0.8431], ["O", 0.8563, 0.0656, 0.5478], ["Mg", 0.7307, 0.8018, 0.3333], ["Mg", 0.0858, 0.8686, 0.2768], ["Mg", 0.7898, 0.5444, 0.7522], ["Mg", 0.4803, 0.0367, 0.5618], ["Mg", 0.274, 0.2783, 0.8392], ["Mg", 0.1951, 0.4575, 0.3541], ["O", 0.4799, 0.522, 0.5589], ["O", 0.8916, 0.062, 0.92], ["Mg", 0.7339, 0.8886, 0.7843], ["Sr", 0.9309, 0.8187, 0.6893], ["O", 0.1665, 0.0358, 0.3964], ["O", 0.4842, 0.1823, 0.7125], ["O", 0.1525, 0.3697, 0.4153], ["Sr", 0.9356, 0.7502, 0.4116], ["O", 0.9247, 0.8411, 0.3258], ["O", 0.0526, 0.9651, 0.2222], ["O", 0.0843, 0.2143, 0.8159], ["Sr", 0.0491, 0.5628, 0.7121], ["H", 0.6512, 0.0954, 0.2358], ["H", 0.4742, 0.7456, 0.2185], ["H", 0.0343, 0.2737, 0.1958], ["H", 0.5384, 0.4068, 0.2062], ["H", 0.2533, 0.3605, 0.9289], ["H", 0.0095, 0.7553, 0.9067], ["H", 0.7625, 0.6536, 0.912], ["H", 0.4756, 0.3566, 0.9034]]}, "definitions": "The barrier for holes is the channel's valence edge less the insulator's, and that for electrons is the insulator's conduction edge less the channel's. By our own rule, the glass's valence edge passes over one filled level for every 20 anions, which in oxides usually puts it 0.2 to 0.7 eV under the highest, and with nitrogen can put it further. Its conduction edge passes over up to as many empty levels that are spread over fewer than ten atoms.", "run_times": ["r²SCAN and HSE06 on the channel in our DFT code, 2 runs (3 to 12 atoms): 24 to 45 s each on 16 vCPUs (AMD EPYC, Intel Xeon).", "melt, quench and vibrations of the glass with PET-MAD, 6 runs (116 atoms): 2,060 to 2,735 s each on 4 vCPUs (AMD EPYC).", "r²SCAN relaxation of the glass in our DFT code, 6 runs (116 atoms): 131 to 851 s each on 16 vCPUs (AMD EPYC).", "levels of the glass in our DFT code, once with HSE06 and twice with dielectric-dependent PBE0, 6 runs (116 atoms): 345 to 571 s each on 16 vCPUs (AMD EPYC, Intel Xeon).", "melt and quench of the film with PET-MAD, 16 runs (148 atoms): 2,002 to 3,001 s each on 4 vCPUs (AMD EPYC).", "relaxation of the sheet on the film with PET-MAD and D3, 16 runs (184 atoms): 338 to 1,171 s each on 4 vCPUs (AMD EPYC, Intel Xeon).", "r²SCAN+rVV10 relaxation of the stack in our DFT code, 16 runs (184 atoms): 111 to 440 s each on 16 vCPUs (AMD EPYC, Intel Xeon)."]}